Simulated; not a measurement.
{"formula": "NiSb2", "space_group": "Pnnm", "property": "electric field gradients and quadrupole couplings", "method": {"name": "r²SCAN", "program": "our DFT code", "known_error": "In our tests on 74 crystals, 83 quadrupole couplings of various elements lay typically 10% from the measured ones, and within 25% four times in five, though small ones can be far off."}, "notes": ["The gradients are for atoms at rest. Vzz is the tensor's principal value of largest size. A coupling is the size of eQVzz/h, for the isotope's tabulated quadrupole moment Q (Stone, IAEA, INDC(NDS)-0833, 2021).", "Spin–orbit coupling is left out, which can move the gradients at and beside Sb. In our tests it moved some heavy elements' by next to nothing, and Bi's in Bi₂Se₃ by over half.", "The gradient at Ni is less sure than the known error says. In our repeats of gradients over 0.3 × 10²¹ V/m² that passed our other checks, our DFT code's and VASP's sizes differed by over a quarter at 17 of 48 sites of Ni and 12 of 44 of Ir, against 4% of all others."], "caution": "Some of these results are doubtful; see the notes after them.", "values": {"sites": {"Ni": {"Vzz_1e21_V_per_m2": 0.58, "asymmetry": 0.47, "isotope": "61Ni", "quadrupole_coupling_size_MHz": 2.26, "highest_NQR_line_MHz": 1.17}, "Sb": {"Vzz_1e21_V_per_m2": 11.0, "asymmetry": 0.05, "Vzz_axis": "at 89° to its shortest bond (to Ni)", "isotope": "121Sb", "quadrupole_coupling_size_MHz": 144, "highest_NQR_line_MHz": 43.2}}}, "structure": {"cell": {"a": 5.162, "b": 6.317, "c": 3.887}, "sites": [["Ni", "2a", 0, 0, 0], ["Sb", "4g", 0.2208, 0.3594, 0]], "relaxed_in": "r²SCAN", "starting_structure": "a measured one from the Crystallography Open Database"}, "ground_state": {"method": "r²SCAN", "program": "our DFT code", "energy_above_hull_meV_per_atom": 0, "magnetic_order": "none"}, "notes_on_the_results": {"notes": ["By Löwdin's projections, Sb's p orbital along the axis of Vzz holds 1.01 electrons, and the two across it 1.17 each on average. These counts move charge from anions to cations, so they compare only between sites with like neighbours, and to about 0.03 electron. So small an imbalance says little about the gradient.", "At Ni, a coarser mesh of k-points may change the gradient by up to a quarter, or by 0.04 × 10²¹ V/m² where it is small."]}, "run_times": {"this_property": ["Our DFT code, r²SCAN single point with electric field gradients (6 atoms, 2,970 k-points): 10 s on 16 vCPUs (AMD EPYC).", "Our DFT code, r²SCAN single point with electric field gradients (6 atoms, 1,456 k-points): 15 s on 4 vCPUs (AMD EPYC).", "Our DFT code, r²SCAN single point (6 atoms, 704 k-points): 14 s on 4 vCPUs (AMD EPYC).", "Together these used 4.6 vCPU-minutes."]}}